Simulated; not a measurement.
{"formula": "Sc2RhCuIn4", "space_group": "Amm2", "property": "optical response and colour of a metal", "method": {"name": "r²SCAN", "program": "dft", "known_error": "In our tests on 21 metals, its reflectance near 633 nm missed the measured one by 4 percentage points in the median, but by 19 to 28 in copper, TiN and AuAl₂, and in an earlier test by 38 in VN."}, "notes": ["The spectrum is that of independent particles, without local fields or spin–orbit coupling. The free electrons' damping isn't calculated, but taken as 0.1 eV. The transitions between bands are smeared by 0.1 eV, and their lifetimes, which would smooth peaks and dips, are left out.", "A reflectance is a flat surface's at normal incidence, and the colour is that of its mirror reflection in daylight. They and ε are means over polarisations. The film is free-standing and has that mean ε, and the sunlight is AM1.5G. The sphere is far smaller than the wavelength, and a value for a range is a mean over photon energy. The dip is the lowest clear local minimum from 390 to 750 nm, and its place is only rough.", "The lowest plasmon is taken as the first energy at which ε₁ rises through zero with an ε₂ under 2, or under 5 if that zero is sharp. The strongest peak of energy loss can lie far higher. Over 8 eV ε₁ often grazes zero, so the plasmon can be many eV wide, and another zero could have counted. Its energy hasn't been tested against measurement."], "structure": {"cell": {"a": 7.336, "b": 4.263, "c": 10.171}, "sites": [["Sc", "2a", 0, 0, 0], ["Sc", "2b", 0.5, 0, 0.143], ["Rh", "2a", 0, 0, 0.2811], ["Cu", "2b", 0.5, 0, 0.8595], ["In", "4c", 0.2054, 0, 0.7081], ["In", "4c", 0.3006, 0, 0.4322]], "relaxed_in": "r²SCAN", "starting_structure": "a calculated one from the Open Quantum Materials Database"}, "values": {"unscreened_plasma_energy_of_free_electrons_eV": 3.54, "least_unscreened_plasma_energy_over_polarisations_eV": 2.64, "polarisation_of_plasmon_and_onset": "along b", "lowest_plasmon_eV": 12.7, "interband_onset_eV": null, "reflectance_percent": {"450 nm": 49, "550 nm": 47, "633 nm": 52, "650 nm": 53}, "permittivity_at_633_nm": {"ε1": -0.99, "ε2": 16}, "dip_in_reflectance": {"wavelength_nm": 570, "reflectance_percent": 46}, "interband_ε2": {"0.5 eV": 53, "0.75 eV": 41, "1 eV": 30, "1.25 eV": 27, "1.5 eV": 26, "2 eV": 16, "3 eV": 16, "5 eV": 8.6}, "plasmonic_quality_−ε1/ε2_at_633_nm": 0.06, "colour_CIELAB": {"L*": 75, "a*": 3, "b*": -2, "C*": 3}, "sunlight_absorbed_by_an_opaque_piece_percent": 44, "daylight_through_a_10_nm_film_percent": 28, "width_of_hyperbolic_range_eV": 0.0, "absorption_of_a_small_sphere_in_water_um2_per_um3": {"400 to 700 nm": 14, "700 to 1350 nm": 5.5}, "mean_interband_ε2_from_800_to_2500_nm": 34}, "ground_state": {"method": "r²SCAN", "program": "dft", "energy_above_hull_meV_per_atom": 43, "magnetic_order": "none"}, "notes_on_the_results": {"notes": ["The free electrons' plasma energy is 3.54 eV (2.6 along a, 4.3 along b and 3.4 along c). The plasmon is given for light polarised along b, where the crystal conducts best. That polarisation's ε₁ first rises through zero at 1.13 eV, but with an ε₂ of 23 that is too damped to count as a plasmon. The lowest zero that is sharp, or has little loss, is the plasmon at 12.70 eV.", "For light polarised along b, the ε₂ of the transitions between bands is already over 1 at 0.3 eV, the lowest energy that is looked at, so no onset is given. A clear window, in which it stays under 1 just above the plasmon, is looked for only where the plasmon lies under 5 eV.", "At 633 nm, depending on the polarisation, it reflects 52% along a, 48% along b and 54% along c, a contrast of 6 points.", "The absorption of a small sphere of it in water has no strong, clear peak between 0.5 and 5 eV, but rises to 63 μm² per μm³ by 5 eV. The sphere's plasmon needs ε₁ near −3.5 and a small ε₂.", "From 2.53 eV to 3.75 eV, ε₁ is negative for one polarisation and positive for another, and that is the widest of several such stretches. But to count as hyperbolic it has to be larger in size than ε₂ in both, and no such range is 0.05 eV wide. Within that stretch it comes nearest at 2.99 eV, where ε is −5.5 + 19i along a, 4.2 + 15i along b and 0.82 + 14i along c."]}, "run_times": {"this_property": ["r²SCAN single point with independent-particle optics (8 atoms, 400 k-points, 200-point k-mesh for the optics, 118 bands, k·p interpolation between the k-points): 1.7 min on 4 vCPUs (AMD EPYC)."]}}